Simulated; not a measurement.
{"formula": "CrPS4", "space_group": "C2/m", "property": "Bader charges", "method": {"name": "r²SCAN+rVV10, with Bader's analysis of the density", "program": "our DFT code", "known_error": "In our tests on over 100 crystals, our DFT code's and VASP's mean charges of an element differed by 0.01 e in the median, and by about 0.3 e at most, in perchlorates, where our DFT code's match a calculation with all the electrons."}, "notes": ["Sites are numbered by element in the order of the structure's list, and are given only where an element's atoms differ by 0.05 e or more.", "A Bader charge is not an oxidation state: in a salt it's usually smaller, and in an alloy it also counts how the atoms share the space.", "Our own script averages the atoms' charges, and gives any maximum of the density on a bond between two like atoms of a non-metal or metalloid to those atoms.", "The remaining notes are on the crystal's structure and ground state.", "A crystal with this formula and space group has been made, but this one began from another, predicted structure, and needn't have the same arrangement of atoms.", "r²SCAN+rVV10 can choose the wrong magnetic order, or give one to a crystal that really has none."], "caution": "The crystal's structure or ground state is in some doubt; see the notes after the results.", "structure": {"cell": {"a": 12.654, "b": 3.284, "c": 5.821, "beta": 115.23}, "sites": [["Cr", "2a", 0, 0, 0], ["P", "2d", 0, 0.5, 0.5], ["S", "4i", 0.1145, 0, 0.7699], ["S", "4i", 0.3872, 0, 0.7042]], "relaxed_in": "r²SCAN+rVV10", "starting_structure": "a calculated one from the Alexandria database"}, "values": {"mean_charges_e": {"Cr": 1.39, "P": 1.1, "S": -0.62}, "charges_of_unlike_sites_e": {"S1": -0.58, "S2": -0.67}, "mean_basin_volumes_Å3": {"Cr": 9.1, "P": 9.9, "S": 22.6}}, "ground_state": {"method": "r²SCAN+rVV10", "program": "our DFT code", "energy_above_hull_meV_per_atom": 100, "magnetic_order": "antiferromagnetic"}, "notes_on_the_results": {"notes": ["The remaining notes are on the crystal's structure and ground state.", "The crystal lies 100 meV per atom above another structure of this formula, in space group C2/m too but 11% larger in volume.", "Calculated moments can open a gap as narrow as this crystal's in one that is really a metal, as r²SCAN's do in TaSe₂, though a real gap may also be wider."]}, "run_times": {"this_property": ["Our DFT code, r²SCAN+rVV10 single point with Bader charges (12 atoms, 6×6×6 k-mesh, spin-polarised): 19 s on 16 vCPUs (AMD EPYC)."]}}